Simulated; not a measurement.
{"property": "binding of a point defect to a dislocation", "host": "GaAs", "host_structure": "zinc-blende", "dislocation": "30° Shockley partial", "burgers_vector": "1/6⟨112⟩, 2.31 Å long", "line": "⟨110⟩", "glide_plane": "{111}", "core": "As core", "form": "glide set, with its core atoms paired along the line", "defect": "Cr in place of Ga", "series": ["Substitutes for Ga, and its vacancy, at the 30° Shockley partial (As core) in GaAs, by defect", "Cr in place of Ga at the dislocations of GaAs, by dislocation"], "definition": "The defect's energy in the perfect crystal less that at its best place found at the core, each over the same cell without it, so that a positive value means attraction. The defect is defined by the atoms added and removed, and may take any shape. The main value has the Fermi level at the middle of each method's own gap, and on each side the charge that HSE06 makes stable there, among those found. The cores' own bands keep their filling.", "cell": "A periodic cell of 576 atoms, 16.0 Å long along the line, has two straight dislocations of opposite sign, joined by a ribbon of intrinsic stacking fault. Each lies 19 Å from the nearest other, and the cell was strained to cancel its mean stress, except along the line. The two cores are chemically unlike, and can carry opposite charges, which shifts each one's electrostatic potential. One dislocation takes the defect.", "method": "Plane-wave PAW DFT in our DFT code, at 0 K, with no vibrations or spin–orbit coupling. Every run has a cutoff of 330 eV (the middle of its fade, and below the program's default for many elements), with our DFT code's larger frozen core for As, and Gaussian smearing of 0.01 eV. r²SCAN relaxed the structures, at its own lattice. The values in HSE06 and a dielectric-dependent r²SCAN hybrid (8.6% exact exchange, which is 1/ε∞ in r²SCAN) are single points on those. Each supercell's energy follows our DFT code's search for lower electronic states, magnetic ones included. The reference is a perfect supercell of 576 atoms with the same length along the line. Forces are under 0.02 eV/Å, at the k-point (¼, ¼, ¼). Charged cells have Kumagai and Oba's correction, with r²SCAN's static permittivity (a mean of 13.7), and the two cells are aligned by the potential at the atoms farthest from the cores. A charge counts only where our own test finds its carriers bound to the defect, and not spread through the cell or along a core. A carrier that only a hybrid's own relaxation would trap is missed.", "search": "At the core the learned potential PET-OMat made 67 relaxations, from unlike sites and from random leaps. At each charge of the main search another learned potential relaxed 47 starts. DFT relaxed 17 structures: the lowest of those and some sites picked for their strain or bonding, and at other charges its own lowest and some with a bond opened. The perfect crystal was searched likewise, with 5 in DFT.", "known_errors": "This kind of calculation missed its small check against measurements. In Si, r²SCAN binds neutral O 44% and neutral B 90% more strongly than measured, and neutral Au 53% more weakly, though measurements average over sites. A weaker check of sites, mostly against images of nitride alloys, passed with 9 of 10: in eight cases in GaN, AlN and diamond (four from one experiment) r²SCAN puts the solute on the observed side of the core, as its size alone would, and in GaN it picks the dislocation that gathers more Al, but not the one that gathers more Mg. Binding energies in other hosts, and the charge levels, are unchecked. In 15 repeats, a cell with 1.8 times the atoms changed r²SCAN's binding by 0.025 eV (3%) on average, and by up to 0.08 eV (20%) for a charged dopant in GaAs. In 5, a longer line changed it by 0.016 eV (1%) on average. In 29 random cases, two searches from different seeds, one twice as wide and neither with exchanges of atoms, gave main values within 0.05 eV in 25. For a vacancy and an interstitial in SiC they differed by 0.6 and 0.7 eV (19 and 66%). In 6 cases the energy at some charge differed by over 0.1 eV, so the other charges and the levels are less sure. On 67 bindings in 14 semiconductors, r²SCAN in VASP differed by 0.024 eV (2%) on average, and at most by 0.18 eV (43%), for Cu in InP. That leaves out five in which VASP ended in another spin state, and those in which it gave no value. In 58 tests of r²SCAN, PBEsol and RPBE on small cells, these settings gave forces within 0.5% of those at 600 eV with the default cores.", "doubts": ["A charged defect's binding here includes the electrostatic potential of a charged line, which depends on the distance to the other core, and in a real crystal on its screening."], "charge": {"at_the_core": -1, "in_the_perfect_crystal": -1}, "binding_energy_eV": {"r²SCAN": 1.09, "HSE06": 1.14, "dielectric-dependent r²SCAN hybrid": 1.13}, "agreement": "All find attraction. They span 0.05 eV, or 4% of their mean size.", "by_charge": {"+1": {"r²SCAN at the core": "leaves holes in a band", "r²SCAN in the perfect crystal": "4 As at 2.43 Å, 2.0 μB"}, "0": {"r²SCAN at the core": "4 As at 2.48–2.50 Å, 3.0 μB", "r²SCAN in the perfect crystal": "4 As at 2.44–2.46 Å, 3.0 μB", "binding_eV": {"r²SCAN": 0.66, "HSE06": 0.71}}, "−1": {"r²SCAN at the core": "4 As at 2.49–2.51 Å, 4.0 μB", "r²SCAN in the perfect crystal": "4 As at 2.46–2.48 Å, 4.0 μB", "binding_eV": {"r²SCAN": 1.09, "HSE06": 1.14}}, "−2": {"r²SCAN at the core": "5 As at 2.47–2.85 Å, 3.0 μB, but not stable while the clean core is neutral, so the core itself may hold these carriers", "r²SCAN in the perfect crystal": "4 As at 2.47 Å, 5.0 μB, and metastable, as freeing carriers to a band gains 0.27 eV"}, "−3": {"r²SCAN at the core": "5 As at 2.49–2.89 Å, 4.0 μB, but not stable while the clean core is neutral, so the core itself may hold these carriers", "r²SCAN in the perfect crystal": "not calculated"}}, "charge_levels": {"about": "Transitions between the charges that count, in eV above the perfect crystal's valence edge, so with no shallow, hydrogen-like ones. HSE06 has only the charges that r²SCAN makes stable in or near its gap, at the core or in the crystal. The core's are given only within the window in which the clean core stays neutral, as judged by the clean array's bands and by opening a bond to trap two carriers.", "r²SCAN": {"crystal's_gap": 0.96, "in_the_perfect_crystal": {"+1/0": 0.17, "0/−1": 0.65}, "window": [0.1, 0.65], "at_the_core": {"0/−1": 0.22}, "binding_eV_with_the_Fermi_level_at_the_window's_ends": [0.58, 1.09]}, "HSE06": {"crystal's_gap": 1.36, "in_the_perfect_crystal": {"+1/0": 0.09, "0/−1": 0.62}, "window": [0.12, 0.93], "at_the_core": {"0/−1": 0.18}, "binding_eV_with_the_Fermi_level_at_the_window's_ends": [0.71, 1.14]}}, "by_place": {"about": "r²SCAN's binding at each unlike place that it relaxed, with the charge 0 there and in the perfect crystal.", "columns": ["x from the core's middle (Å)", "y", "the clean site's volume (% over the crystal's)", "nearest atoms", "binding (eV)"], "rows": [[1.8, -0.1, 8.4, "4 As at 2.48–2.50 Å", 0.66], [-2.2, 0.0, 8.0, "4 As at 2.48–2.50 Å", 0.65], [0.3, 3.1, 3.9, "4 As at 2.45–2.54 Å", 0.43], [2.0, 0.2, -0.6, "4 As at 2.43–2.48 Å", 0.38], [0.9, -6.8, -2.8, "4 As at 2.41–2.43 Å", 0.18], [-8.2, -9.8, 0.0, "4 As at 2.44–2.46 Å", 0.02, "between the dislocations"]]}, "structures_in_r²SCAN": {"about": "Of the main states. Atoms are given in Å from the guest, with z along the line, and at the core y normal to {111}. The crystal's nearest neighbours are 2.45 Å apart. A Löwdin charge depends on its basis, and suits only a comparison of the two places.", "clean_core": {"period_ang": 8.02, "in_8.02_ang_of_line": {"rings_of_3_4_5_or_7_atoms": {"5": 3}, "atoms_without_their_four_usual_neighbours": {"As bonded to 1 As and 3 Ga": 2}}, "shortest_and_longest_bonds_ang": {"Ga–As": [2.4, 2.56], "As–As": [2.53, 2.53]}, "least_and_greatest_bond_angle_deg": [91, 124]}, "at_the_core": {"ang_from_the_core's_middle": 2.2, "side": "level with its middle", "clean_site's_Voronoi_volume_percent_over_the_crystal's": 8.0, "clean_site's_neighbours": {"As": 4}, "electron's_potential_energy_at_the_clean_site_over_the_far_atoms'_eV": -0.3, "nearest_atoms": "4 As at 2.49–2.51 Å", "ang_off_its_site": 0.03, "host_atoms_that_moved_over_0.3_bonds": 0, "Lowdin_charge_e": 0.82, "moment_added_to_the_cell_muB": 4.0, "guest's_Hirshfeld_moment_muB": 3.68, "charge_correction_eV": 0.05, "atoms": ["Cr 0.00 0.00 0.00", "As -1.33 -0.96 -1.88", "As 0.36 2.38 0.67", "As -1.19 -0.77 2.06", "As 2.03 -0.94 -1.14", "Ga -0.87 3.20 -1.36", "Ga -0.17 -0.03 -3.80", "Ga 2.01 -3.31 -0.40", "Ga -3.54 -0.02 -1.76", "Ga -1.37 -3.23 1.96", "Ga -3.48 0.01 2.25", "As -0.28 -4.14 -0.09", "As 0.25 2.40 -3.41", "Ga -0.23 0.03 4.18", "Ga -1.44 -3.37 -2.08", "Ga -0.89 3.30 2.56", "Ga 2.66 3.23 0.89", "Ga 4.22 -0.02 -0.72", "As 2.03 -1.05 -3.64", "As -3.25 2.43 -1.50"]}, "in_the_perfect_crystal": {"nearest_atoms": "4 As at 2.46–2.48 Å", "ang_off_its_site": 0.06, "host_atoms_that_moved_over_0.3_bonds": 0, "Lowdin_charge_e": 0.86, "moment_added_to_the_cell_muB": 4.0, "guest's_Hirshfeld_moment_muB": 3.57, "charge_correction_eV": 0.05, "atoms": ["Cr 0.00 0.00 0.00", "As 1.15 -0.86 -2.00", "As -2.31 -0.86 -0.12", "As 1.25 -0.86 1.95", "As 0.03 2.48 -0.05", "Ga -3.43 -0.04 1.90", "Ga 0.07 -0.04 3.93", "Ga -1.12 3.28 1.93", "Ga 3.45 -0.04 -2.03", "Ga 0.03 -0.04 -4.01", "Ga 2.31 3.28 -0.03", "Ga -1.13 3.28 -2.03", "Ga 1.21 -3.28 1.98", "Ga -2.32 -3.28 -0.06", "Ga 3.52 -0.04 2.00", "Ga -3.49 -0.04 -2.06", "Ga 1.18 -3.29 -2.05"]}}, "run_times": ["r²SCAN relaxation of the host alone in the dipole's cell, with a search for lower electronic states, in our DFT code (576 atoms): 48 s on one H200.", "a search of a defect's sites and shapes, with the learned potential PET-OMat, 2 runs (576 atoms): 223 to 247 s each on 16 vCPUs (AMD EPYC).", "r²SCAN relaxation of the defect in the dipole's cell, with a search for lower electronic states, in our DFT code, 13 runs (576 atoms): 76 to 187 s each on one H200.", "relaxations with a learned potential, and not DFT, 9 runs (576 atoms): 5 to 9 s each on one shared H100.", "r²SCAN relaxation of the defect in the dipole's cell, with a search for lower electronic states, in our DFT code, 4 runs (576 atoms): 87 to 157 s each on one H100.", "r²SCAN relaxation of the host after the guest has left, in the dipole's cell, with a search for lower electronic states, in our DFT code, 2 runs (576 atoms): 48 to 50 s each on one H100.", "HSE06 single point of the defect in the dipole's cell, with a search for lower electronic states, in our DFT code, 2 runs (576 atoms): 123 to 237 s each on one H200.", "HSE06 single point of the host alone in the dipole's cell, with a search for lower electronic states, in our DFT code (576 atoms): 93 s on one H100.", "HSE06 single point of the defect in the dipole's cell, with a search for lower electronic states, in our DFT code, 2 runs (576 atoms): 289 to 310 s each on one H100.", "r²SCAN relaxation of carriers that the clean core traps, in the dipole's cell, with a search for lower electronic states, in our DFT code (576 atoms): 52 s on one H200.", "r²SCAN relaxation of carriers that the clean core traps, in the dipole's cell, with a search for lower electronic states, in our DFT code (576 atoms): 54 s on one H100.", "HSE06 single point of carriers that the clean core traps, in the dipole's cell, with a search for lower electronic states, in our DFT code (576 atoms): 89 s on one H200.", "dielectric-dependent r²SCAN hybrid single point of the defect in the dipole's cell, with a search for lower electronic states, in our DFT code (576 atoms): 273 s on one H100.", "dielectric-dependent r²SCAN hybrid single point of the host alone in the dipole's cell, with a search for lower electronic states, in our DFT code (576 atoms): 113 s on one H200.", "r²SCAN relaxation of the host alone in the perfect supercell, with a search for lower electronic states, in our DFT code (576 atoms): 41 s on one H100.", "r²SCAN relaxation of the defect in the perfect supercell, with a search for lower electronic states, in our DFT code, 5 runs (576 atoms): 138 to 181 s each on one H200.", "HSE06 single point of the defect in the perfect supercell, with a search for lower electronic states, in our DFT code, 3 runs (576 atoms): 120 to 516 s each on one H200.", "HSE06 single point of the host alone in the perfect supercell, with a search for lower electronic states, in our DFT code (576 atoms): 87 s on one H200.", "HSE06 single point of the defect in the perfect supercell, with a search for lower electronic states, in our DFT code (576 atoms): 365 s on one H100.", "dielectric-dependent r²SCAN hybrid single point of the defect in the perfect supercell, with a search for lower electronic states, in our DFT code (576 atoms): 450 s on one H200.", "dielectric-dependent r²SCAN hybrid single point of the host alone in the perfect supercell, with a search for lower electronic states, in our DFT code (576 atoms): 114 s on one H200."]}